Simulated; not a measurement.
{"formula": "Mg7NiO8", "space_group": "P4/mmm", "property": "a calculation that gave no result", "of": {"calculation": "a search for hops corrected by DFT", "settings": {"ion": "Mg", "by": "interstitial", "directions": 1}}, "method": {"name": "a search for hops corrected by DFT, for the crystal as relaxed in r²SCAN+U (U = 2.4 eV on Ni)", "program": "UPET 0.3.1, and the DFT code"}, "notes": ["The remaining notes are on the crystal's structure and ground state.", "In our tests on oxides of divalent Mn or Ni, the gap in r²SCAN with a U was mostly too narrow, by up to 1.8 eV.", "r²SCAN+U can choose the wrong magnetic order, or give one to a crystal that really has none."], "structure": {"cell": {"a": 4.203, "c": 8.399}, "sites": [["Mg", "1a", 0, 0, 0], ["Mg", "1b", 0, 0, 0.5], ["Mg", "1c", 0.5, 0.5, 0], ["Mg", "4i", 0, 0.5, 0.2513], ["Ni", "1d", 0.5, 0.5, 0.5], ["O", "2e", 0, 0.5, 0.5], ["O", "2f", 0, 0.5, 0], ["O", "2g", 0, 0, 0.2508], ["O", "2h", 0.5, 0.5, 0.2491]], "relaxed_in": "r²SCAN+U (U = 2.4 eV on Ni)", "starting_structure": "a calculated one, made by putting other elements into a structure from the Materials Project or the Crystallography Open Database and relaxing it with the learned potential PET-OMat"}, "ground_state": {"method": "r²SCAN+U", "program": "dft", "energy_above_hull_meV_per_atom": 1, "magnetic_order": "antiferromagnetic"}, "notes_on_the_results": {"notes": ["No barrier is given for interstitial Mg, since one candidate hop's saddle wasn't reached or wasn't sought, and the learned potential's rough energy halfway along it, 2.30 eV in this supercell, leaves open that this hop gives a lower path, once 1.12 eV is allowed for that energy's error. The search ran in the learned potential PET-OMat, in a supercell of 64 atoms that repeats every 8.4 Å, with the crystal's lattice held. The interstitial is made by adding Mg²⁺, against a uniform background charge. As the potential relaxes it in this supercell, without DFT, the interstitial can rest in several forms. The lowest turned up only along one of the paths, and is at (0.41, 0.41, 0.50), with 4 O at 1.86 to 2.13 Å and 1 Ni at 2.04 Å (1 atom of Ni has moved 1.5 Å). Form A, which is 0.22 eV higher, is at (0.40, 0.40, 0.44), with 3 O at 1.88 Å and 1 Ni at 2.04 Å (1 atom of Ni has moved 1.3 Å). Energies are counted from the interstitial's lowest form, and the potential's values, in the same supercell, are in brackets. Those values, all of the potential's other figures below and the lengths of the hops come from structures that the potential relaxed and DFT didn't. The hop calculated in r²SCAN+U is one in which 2 atoms move together, by 3.06 and 2.45 Å, with its saddle at 0.09 eV (2.24). The potential's own energies, on structures that it relaxed and DFT didn't, give 2.24 eV in this supercell. Taken as they stand, DFT's give a path in the ab plane at 0.09 eV. That figure fails a check, so it may be far off, and doesn't count as a value. In the supercell the potential has 2.24 eV for the saddle that limits its own easiest path, and on the same structures, with no atom moved, a second potential, MACE-MPA-0, has 1.77 eV."]}, "run_times": {"this_calculation": ["The learned potential PET-OMat, relaxations and nudged elastic bands for an interstitial's hops, then single points of the smaller cell in MACE-MPA-0 (65 atoms, at least 16 paths, minima and saddles relaxed again with 321 atoms): 2.6 h on 16 vCPUs (AMD EPYC).", "The learned potential PET-OMat, finite-difference Hessian to precondition DFT's steps, 2 runs (65 atoms): 43 s each on 4 vCPUs (AMD EPYC).", "r²SCAN+U single point, 9 runs (65 atoms, 1 k-point, spin-polarised, charged cell): 18 to 39 s each on 4 vCPUs, summing to 4.0 min.", "Together these used 42 vCPU-hours."]}}